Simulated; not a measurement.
{"formula": "Pd5Ag2", "space_group": "R-3m", "property": "magnetic ground state among collinear orders", "method": {"name": "r²SCAN", "program": "dft", "known_error": "On metals with no moment on V to Ni or in an f shell in our tests, it told rightly whether a magnet has a net moment or is an antiferromagnet in 4 of 7, gave moments to 7 of 18 that have no magnetic order, and made weak magnets' moments several times too large. Its competing phases and elements may have used any of our builds. Put on one zero, their energies agreed within 0.13 meV per atom in nine of ten, but about one magnetic run in fifty ended in another state."}, "notes": ["The moments are spins alone, and a site's is that within a sphere whose radius is about 0.4 of its atom's shortest bond.", "A label such as Pd1 counts that element's sites, in the structure's order."], "caution": "Some of these results are doubtful; see the notes after them.", "structure": {"cell": {"a": 4.453, "c": 19.157}, "sites": [["Pd", "3a", 0, 0, 0], ["Pd", "6c", 0, 0, 0.287], ["Pd", "6c", 0, 0, 0.4273], ["Ag", "6c", 0, 0, 0.1425]], "relaxed_in": "r²SCAN", "starting_structure": "a calculated one from the Alexandria database"}, "values": {"magnetic_order": "antiferromagnetic", "kind_of_order_is_decided_in_this_method": false, "net_moment_μB_per_formula_unit": 0.0, "site_moments_μB": {"Pd1": [0.16, -0.16], "Pd2": [0.14, -0.14], "Pd3": [0.08, -0.08]}, "list_of_orders": [{"order": "the ground state's order (spins opposed in all of the Pd2–Pd2 pairs at 5.28 Å)", "energy_meV_per_magnetic_atom": -2.1}, {"order": "parallel spins", "energy_meV_per_magnetic_atom": 0}, {"order": "no moments", "energy_meV_per_magnetic_atom": 1.1}]}, "ground_state": {"method": "r²SCAN", "program": "dft", "energy_above_hull_meV_per_atom": 73}, "notes_on_the_results": {"notes": ["By their coarse meshes of k-points, the list's energies can be several meV off.", "Another structure of this formula, one from Alexandria in space group C2/c, lies 39 meV per atom below the crystal.", "The magnetic order is undecided, since the lowest states are too close to rank with confidence. One of them has a net moment of 0.5 μB per formula unit, and the values are for another. Spins are parallel out to 5.22 Å, and opposed in all of the Pd2–Pd2 pairs at 5.28 Å and in none at 5.44 Å. DFT often gives a metal weak moments that the real one lacks, so this one's may not be real.", "This is the lowest state found from ten collinear starts. The list's distances and energies, per magnetic atom, are from rougher runs with fewer k-points, on the structure relaxed from parallel spins. With the full k-points, and relaxed only where that promised a gain, this state lies 1.4 meV per magnetic atom below parallel spins. Relaxing this order promised next to no gain, so its structure is the one to which the parallel start relaxed. The atoms that count as magnetic here are 3/5 of the Pd."]}}